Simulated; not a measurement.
{"formula": "Ba5As4", "space_group": "Cmce", "property": "dielectric response", "method": {"name": "r²SCAN perturbation theory for the field, and r²SCAN+rVV10 finite displacements for the vibrations, at 0 K", "program": "dft", "known_error": "In our tests against measurements, in r²SCAN, electronic permittivities of main-group and closed-shell compounds were typically 4% too high (65 crystals), and static ones from 20 to 40 were 16% off (20, mostly measured at room temperature)."}, "notes": ["In our tests on crystals that have gaps under 1.5 eV and no Pb or Bi, the electronic permittivity was up to 40% off.", "The indices and the reflectance, at normal incidence, hold well below the gap and above the vibrations, and the polarisability is by Clausius and Mossotti's relation. A single permittivity is a mean over directions, and the single index and the reflectance follow from the mean electronic permittivity. The principal indices are listed lowest first, and the birefringence is their spread.", "Tensors have x along a and y in the plane of a and b, and a Born tensor is that of the atom at its site's listed position, with a row for each direction of the field. An element's sites are numbered in the structure's order.", "The listed frequencies are harmonic, at Γ and transverse, with each degenerate set given once. Stability away from Γ wasn't calculated."], "caution": "Some of these results are doubtful; see the notes after them.", "structure": {"cell": {"a": 16.849, "b": 8.544, "c": 8.618}, "sites": [["Ba", "4a", 0, 0, 0], ["Ba", "16g", 0.1469, 0.1689, 0.3357], ["As", "8d", 0.198, 0, 0], ["As", "8f", 0, 0.1051, 0.6042]], "relaxed_in": "r²SCAN+rVV10", "starting_structure": "a calculated one from the Open Quantum Materials Database"}, "values": {"static_permittivity": 20.8, "electronic_permittivity": 8.88, "ionic_permittivity": 11.9, "refractive_index": 2.98, "principal_refractive_indices": [2.957, 2.973, 3.009], "birefringence": 0.053, "reflectance_below_the_gap": 0.247, "electronic_polarisability_Å3_per_formula_unit": 53.6, "static_permittivity_tensor": [[19.5, 0, 0], [0, 19.6, 0], [0, 0, 23.3]], "electronic_permittivity_tensor": [[9.06, 0, 0], [0, 8.74, 0], [0, 0, 8.84]], "born_charges_e": [{"site": "Ba1", "mean": 2.91, "tensor": [[3.36, 0, 0], [0, 2.74, 0.39], [0, -0.37, 2.62]]}, {"site": "Ba2", "mean": 2.32, "tensor": [[2.27, -0.1, 0.09], [-0.25, 2.31, -0.05], [0.22, -0.07, 2.38]]}, {"site": "As1", "mean": -3.6, "tensor": [[-3.81, 0, 0], [0, -3.47, -0.43], [0, 0.02, -3.51]]}, {"site": "As2", "mean": -2.5, "tensor": [[-2.42, 0, 0], [0, -2.52, 0.04], [0, 0.03, -2.56]]}], "infrared_active_frequencies_cm-1": [33, 40, 48, 61, 67, 68, 76, 77, 81, 84, 89, 89, 95, 111, 111, 118, 123, 125, 132, 133, 141], "permittivity_that_each_adds": [1.34, 0.58, 0.02, 0.58, 0.09, 0.23, 0.16, 0.03, 1.21, 0.73, 0.31, 0.18, 0.04, 0.79, 2.17, 0.72, 0.51, 0.56, 0.98, 0.66, 0.02], "other_optical_frequencies_cm-1": [44, 58, 58, 66, 68, 69, 69, 80, 82, 83, 84, 96, 96, 99, 102, 103, 106, 108, 112, 113, 116, 120, 129, 130, 131, 132, 137, 147, 211, 211], "highest_polar_longitudinal_frequency_cm-1": 167}, "ground_state": {"method": "r²SCAN+rVV10", "program": "dft", "energy_above_hull_meV_per_atom": 0, "magnetic_order": "none"}, "notes_on_the_results": {"notes": ["The least direct gap is only 1.12 eV in r²SCAN+rVV10, whose gaps are usually too narrow, so the electronic permittivity and the figures that grow with it may be too large. In our tests r²SCAN's ε∞ was 7% above measurement in GaAs, but 29% in Cu₂O, whose band edge has d states.", "Of the 11.9 that the ions add to the mean permittivity, 2.17 comes from the vibration at 111 cm⁻¹ (kinetic energy 65% As and 35% Ba), 1.34 from that at 33 cm⁻¹ (77% Ba and 23% As) and 1.21 from that at 81 cm⁻¹ (70% As and 30% Ba). The polar vibrations' mean frequency, weighted by what each adds and taken over inverse squares, is 67 cm⁻¹.", "The lowest optical vibration's kinetic energy is 77% Ba and 23% As, and the highest one's 100% As.", "The structure's symmetry forbids piezoelectricity.", "The remaining notes are on the crystal's structure and ground state.", "At its size, the gap in r²SCAN+rVV10 is typically 20 to 40% too narrow, by our tests, and can be under half the real one."]}, "run_times": {"this_property": ["r²SCAN+rVV10 finite-difference Γ-point phonons with their ground state (18 atoms, 36 k-points): 2.9 min on 16 vCPUs (Intel Xeon).", "r²SCAN DFPT permittivity and Born charges with their ground state (18 atoms, 36 k-points, further k-points of its own for the field's response): 65 s on 16 vCPUs (Intel Xeon).", "Together these used 64 vCPU-minutes."]}}